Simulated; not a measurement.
{"formula": "Ti3Se3S", "space_group": "P6_3/m", "property": "plasma frequency and Fermi velocity", "method": {"name": "r²SCAN", "program": "The DFT code and BoltzTraP2 26.3.1", "known_error": "In our tests on 28 metals, its plasma frequencies missed the measured ones by 13% in the median and were mostly too high, most of all in the magnets Fe and FeSn, at 1.7 and 2.6 times the measured."}, "notes": ["BoltzTraP2 interpolated the bands from 1647 irreducible k-points. The sums over the Fermi surface are at 300 K, without spin–orbit coupling. The plasma frequency is Drude's, unscreened. All electrons are taken to have one mean free path λ, which isn't calculated. Correlations that make electrons heavier are left out."], "values": {"plasma_frequency_eV": 1.74, "rms_fermi_velocity_1e5_m_per_s": 2.92, "resistivity_times_mean_free_path_1e-16_ohm_m2": 50.2, "lowest_plasma_frequency_eV": 1.54, "highest_plasma_frequency_eV": 1.83, "resistivity_times_mean_free_path_along_best_axis_1e-16_ohm_m2": 45.4, "resistivity_times_mean_free_path_along_worst_axis_1e-16_ohm_m2": 63.6}, "structure": {"cell": {"a": 9.787, "c": 3.49}, "sites": [["Ti", "6h", 0.4954, 0.1389, 0.25], ["Se", "6h", 0.3499, 0.3036, 0.25], ["S", "2c", "1/3", "2/3", 0.25]], "relaxed_in": "r²SCAN", "starting_structure": "a calculated one, made by putting other elements into a structure from the Materials Project or the Crystallography Open Database and relaxing it with the learned potential PET-OMat"}, "ground_state": {"method": "r²SCAN", "program": "dft", "energy_above_hull_meV_per_atom": 0, "magnetic_order": "none"}, "notes_on_the_results": {"notes": ["The plasma frequency is 1.83 eV in the ab plane and 1.54 along c, with a root mean square of 1.74. On their own k-mesh, these sums have 0.28 states per eV and atom at the Fermi level.", "The resistivity times λ is 45.4 × 10⁻¹⁶ Ω m² in the ab plane and 63.6 along c, with a harmonic mean of 50.2."]}, "run_times": {"this_property": ["r²SCAN single point with band energies, 10 runs (14 atoms, 176 k-points): from 9 s (bands at 35 k-points) to 44 s (bands at 824 k-points) on 16 vCPUs (AMD EPYC), summing to 4.5 min.", "BoltzTraP2, band interpolation and Boltzmann transport, 5 runs (14 atoms, 8 bands): from 2 s (90 irreducible k-points) to 10 s (1,647 irreducible k-points) on 4 vCPUs (AMD EPYC), summing to 23 s.", "Together these used 73 vCPU-minutes."]}}